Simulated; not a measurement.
{"formula": "Sr2Co2Si2C", "space_group": "C2/m", "property": "orbital make-up of the electronic states", "method": {"name": "r²SCAN, with Löwdin's projections of the states", "program": "our DFT code", "known_error": "In our tests on 61 crystals, our DFT code and VASP agreed within 0.05 eV on a centre and 1 point on a share nine times in ten, but another choice of orbitals often changes a share by 10 to 60% of itself, and typically moves a centre by 0.1 eV, or by 0.3 for an early metal's d and 0.7 for a metal's p."}, "notes": ["Our DFT code projects the states on free atoms' orbitals, made orthogonal by Löwdin's method, and our own script averages over energy, so counts and shares are approximate.", "A shell's centre is the mean energy of the middle 80% of its filled states, over all its element's atoms, and its marks are the means around their 10% and 90% points. Its count includes its share of the bonds, so a formally empty shell has one too.", "Energies are from the Fermi level, and states are counted down to −12 eV, or −17 for Si 3p and C 2p. A shell may have gaps between its marks, so its centre is a mean and needn't be a level. Weight in a distant band can pull a mark far out, and the centre too.", "Densities of states are of both spins, and are converged to about 5%, except beside narrow peaks and in dips. Those at the Fermi level are averaged over about 0.1 eV, so beside a steep edge they take in its tail.", "The rest of the states lies in shells that aren't named, such as most elements' outer s, or in no orbital, as between the atoms. Most metals' empty p shells aren't projected on, so their neighbours' counts and shares take in part of that weight.", "The empty d shell of Sr is projected on for the shares, and not for the counts.", "The d shell of Sr is wide enough to take in part of the neighbours' states, so its weight at the Fermi level can be too high.", "The remaining notes are on the crystal's structure and ground state.", "r²SCAN puts the magnetic metals Cr, Fe and Co too low in energy beside many of their compounds, so one that has been made can seem unstable, most of all where that element is among its competing phases."], "caution": "The crystal's structure or ground state is in some doubt; see the notes after the results.", "structure": {"cell": {"a": 11.077, "b": 4.019, "c": 7.218, "beta": 126.81}, "sites": [["Sr", "4i", 0.4429, 0, 0.6891], ["Co", "4i", 0.1824, 0, 0.0761], ["Si", "4i", 0.2, 0, 0.7773], ["C", "2a", 0, 0, 0]], "relaxed_in": "r²SCAN", "starting_structure": "a calculated one from the Alexandria database"}, "values": {"filled_shells": {"Co 3d": {"electrons_per_atom": 7.9, "centre_eV": -2.53, "lower_mark_eV": -4.4, "upper_mark_eV": -1.0}, "Si 3p": {"electrons_per_atom": 3.3, "centre_eV": -2.76, "lower_mark_eV": -4.5, "upper_mark_eV": -0.8}, "C 2p": {"electrons_per_atom": 3.4, "centre_eV": -3.75, "lower_mark_eV": -4.9, "upper_mark_eV": -1.4}}, "states_at_the_fermi_level_per_eV_per_atom": 0.46, "mean_states_per_eV_per_atom_in_ranges_from_the_fermi_level": {"−1.5 to 0 eV": 0.52, "−0.3 to 0 eV": 0.48, "0 to 0.3 eV": 0.53, "0 to 1.5 eV": 0.49}, "shares_at_the_fermi_level_percent": {"Co 3d": 40, "Si 3p": 23, "Sr 4d": 22, "C 2p": 8, "the rest": 7}, "states_at_the_fermi_level_per_eV_per_atom_of_its_element": {"Sr 4d": 0.35, "Co 3d": 0.64, "Si 3p": 0.37, "C 2p": 0.27}}, "ground_state": {"method": "r²SCAN", "program": "our DFT code", "energy_above_hull_meV_per_atom": 72, "magnetic_order": "antiferromagnetic", "kind_of_order_is_decided_in_this_method": false}, "notes_on_the_results": {"notes": ["Within 1.5 eV of the Fermi level the density of states, per eV and atom and averaged over about 0.1 eV, is highest (1.11) at the lower end of that range. Within 1.5 eV of the Fermi level it is lowest (0.32) at −0.55 eV.", "The remaining notes are on the crystal's structure and ground state.", "The magnetic order is undecided, since the lowest states are too close to rank with confidence. DFT often gives a metal weak moments that the real one lacks, so this one's may not be real."]}, "run_times": {"this_property": ["Our DFT code, r²SCAN single point with density of states, 2 runs (14 atoms, 180 k-points, 1,152-point k-mesh for the density of states, spin-polarised): 2.0 min each on 16 vCPUs (Intel Xeon).", "Of these, the runs added for the analysis of the shells (methods run: r²SCAN) used 32 vCPU-minutes.", "Of these, the runs added for the analysis of the Fermi level (methods run: r²SCAN) used 32 vCPU-minutes.", "A calculation may also rest on runs that weren't added for it."]}}